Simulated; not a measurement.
{"formula": "Cr3CP", "space_group": "Cmcm", "property": "a calculation that gave no result", "of": {"calculation": "magnetocrystalline anisotropy", "settings": {"functional": "r2SCAN", "self-consistent": false}}, "method": {"name": "magnetocrystalline anisotropy, for the crystal as relaxed in r²SCAN", "program": "dft"}, "notes": ["The remaining notes are on the crystal's structure and ground state.", "r²SCAN puts the magnetic metals Cr, Fe and Co too low in energy beside many of their compounds, so one that has been made can seem unstable, most of all where that element is among its competing phases.", "r²SCAN can give a metal moments that are too large, or that the real one lacks, and can choose the wrong order."], "caution": "The crystal's structure or ground state is in some doubt; see the notes after the results.", "structure": {"cell": {"a": 2.996, "b": 10.326, "c": 7.293}, "sites": [["Cr", "4c", 0, 0.0546, 0.25], ["Cr", "8f", 0, 0.3648, 0.0608], ["C", "4a", 0, 0, 0], ["P", "4c", 0, 0.7335, 0.25]], "relaxed_in": "r²SCAN", "starting_structure": "a calculated one from the Materials Project"}, "ground_state": {"method": "r²SCAN", "program": "dft", "energy_above_hull_meV_per_atom": 9, "magnetic_order": "antiferromagnetic"}, "notes_on_the_results": {"notes": ["The anisotropy is not settled, since the spins' response to spin–orbit coupling comes out unstable. An unstable response may be the method's fault, or the calculated collinear order may be no minimum.", "The remaining notes are on the crystal's structure and ground state.", "In its magnetic order, a distortion strains the crystal by up to 0.8% and shifts atoms by up to 0.04 Å, which is averaged out in the structure that is given."]}, "run_times": {"this_calculation": ["r²SCAN single point with force-theorem magnetic anisotropy, stopped by an error, 3 runs (20 atoms, 180 k-points, spin-polarised): 2.2 to 6.3 min each on 16 vCPUs (AMD EPYC), summing to 12 min."]}}